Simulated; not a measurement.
{"formula": "Eu4Sb2O", "space_group": "I4/mmm", "property": "orbital make-up of the electronic states", "method": {"name": "r²SCAN+rVV10, with Löwdin's projections of the states", "program": "our DFT code", "known_error": "In our tests on 61 crystals, our DFT code and VASP agreed within 0.05 eV on a centre and 1 point on a share nine times in ten, but another choice of orbitals often changes a share by 10 to 60% of itself, and typically moves a centre by 0.1 eV, or by 0.3 for an early metal's d and 0.7 for a metal's p."}, "notes": ["Our DFT code projects the states on free atoms' orbitals, made orthogonal by Löwdin's method, and our own script averages over energy, so counts and shares are approximate.", "A shell's centre is the mean energy of the middle 80% of its filled states, over all its element's atoms, and its marks are the means around their 10% and 90% points. Its count includes its share of the bonds, so a formally empty shell has one too.", "What a shell has below the lowest energy that is counted, as in the 2s bands of N, O and F, is left out, so its count can be short.", "Energies are from the Fermi level, and states are counted down to −12 eV, or −17 for Sb 5s. A shell may have gaps between its marks, so its centre is a mean and needn't be a level. Weight in a distant band can pull a mark far out, and the centre too.", "Densities of states are of both spins, and are converged to about 5%, except beside narrow peaks and in dips. Those at the Fermi level are averaged over about 0.1 eV, so beside a steep edge they take in its tail.", "The rest of the states lies in shells that aren't named, such as most elements' outer s, or in no orbital, as between the atoms. Most metals' empty p shells aren't projected on, so their neighbours' counts and shares take in part of that weight.", "The d shell of Eu is wide enough to take in part of the neighbours' states, so its weight in the filled states and at the Fermi level can be too high.", "These states are calculated without spin–orbit coupling, which would split Eu 4f and Sb 5p.", "The remaining notes are on the crystal's structure and ground state.", "r²SCAN can make the volume of a compound of divalent Eu 5% too small."], "caution": "The crystal's structure or ground state is in some doubt; see the notes after the results.", "structure": {"cell": {"a": 4.839, "c": 16.73}, "sites": [["Eu", "4c", 0, 0.5, 0], ["Eu", "4e", 0, 0, 0.1661], ["Sb", "4e", 0, 0, 0.3618], ["O", "2a", 0, 0, 0]], "relaxed_in": "r²SCAN+rVV10", "starting_structure": "a calculated one from the Materials Project"}, "values": {"filled_shells": {"Eu 5d": {"electrons_per_atom": 1.3, "centre_eV": -3.35, "lower_mark_eV": -8.4, "upper_mark_eV": -0.9}, "Eu 4f": {"electrons_per_atom": 6.9, "centre_eV": -0.48, "lower_mark_eV": -0.6, "upper_mark_eV": -0.4}, "Sb 5s": {"electrons_per_atom": 1.4, "centre_eV": -9.31, "lower_mark_eV": -9.6, "upper_mark_eV": -9.0}, "Sb 5p": {"electrons_per_atom": 3.8, "centre_eV": -2.47, "lower_mark_eV": -3.4, "upper_mark_eV": -1.8}, "O 2p": {"electrons_per_atom": 4.8, "centre_eV": -4.91, "lower_mark_eV": -5.5, "upper_mark_eV": -3.9}}, "states_at_the_fermi_level_per_eV_per_atom": 0.075, "mean_states_per_eV_per_atom_in_ranges_from_the_fermi_level": {"−1.5 to 0 eV": 2.68, "−0.3 to 0 eV": 0.6, "0 to 0.3 eV": 0.15, "0 to 1.5 eV": 0.55}, "shares_at_the_fermi_level_percent": {"Eu 4f": 51, "Eu 5d": 34, "Sb 5p": 7, "O 2p": 2, "Sb 5s": 1, "the rest": 5}, "states_at_the_fermi_level_per_eV_per_atom_of_its_element": {"Eu 5d": 0.045, "Eu 4f": 0.067, "Sb 5s": 0.002, "Sb 5p": 0.019, "O 2p": 0.012}}, "ground_state": {"method": "r²SCAN+rVV10", "program": "our DFT code", "energy_above_hull_meV_per_atom": 0, "magnetic_order": "ferromagnetic"}, "notes_on_the_results": {"notes": ["Within 1.5 eV of the Fermi level the density of states, per eV and atom and averaged over about 0.1 eV, is highest (13.37) at −0.45 eV. It stays above half of that from −0.62 to −0.33 eV. Unaveraged, it is under 0.002, as in a gap or a very light band, from about −1.14 to −0.74 eV.", "The remaining notes are on the crystal's structure and ground state.", "r²SCAN puts europium's filled 4f states too high, which often closes a gap, and then makes its magnetic order unreliable. In that functional the crystal's electrons nearly fill whole bands, so the real one may well be a semiconductor.", "Spin–orbit coupling takes the ground state's density of states at the Fermi level from 0.08 to 0.22 per eV per atom.", "r²SCAN+rVV10 can choose the wrong magnetic order in a metal."]}, "run_times": {"this_property": ["Our DFT code, r²SCAN+rVV10 single point with density of states (7 atoms, 8×8×8 k-mesh, 14×14×14 k-mesh for the density of states, spin-polarised): 59 s on 16 vCPUs (AMD EPYC)."]}}